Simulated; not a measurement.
{"series": "Binding of L, with a charge of 0, to give Cd(II) with 2 × L, at a net charge of +2", "what_changes": "the ligand L", "about": "These values are gathered from the members' own records, and the series may have further members that aren't given here. A pair of members is compared in the methods that have both. The methods disagree on it if two put it in opposite orders, each by more than any stated margin, and it's otherwise too close to tell if one is within that margin. Signs are counted likewise. A percentage is null where the mean size is within the margin. Agreement between methods doesn't show that they're right.", "quantities": [{"quantity": "log₁₀ K of binding, with 12 outer waters", "methods_and_checks": ["Single points in def2-TZVPD and SMD water, with any CCSD(T) in a local approximation (DLPNO) and near its basis limit, on B3LYP-D4's structures and vibrations of the lowest forms that a learned potential proposed, at 25 °C. Any CCSD(T) has ωB97M-V's outer waters. All methods share their arrangements, which scatter by about 6 kJ/mol a solute, so small differences between members may be chance. Against 553 binding constants that were measured, or follow from measured constants, ωB97M-V's values with 12 outer waters were 2.5 powers of ten off on average (50% of their mean size), with a mean error of +1.8. The other methods' average misses were: PBE0-D3(BJ) 3.3, r²SCAN-D4 2.9, CCSD(T) 2.5 (on 131). Between like-charged cases that differ only in the ion or the ligand, the 2741 changes were off by 67% of their measured mean size, and 92% of the 1754 of a power of ten or more had the right sign. Within one oxidation state, the 2708 changes were off by 67% of their measured mean size, and 92% of the 1736 of a power of ten or more had the right sign. The check of ωB97M-V, whose marks were 2 powers of ten, 50% and 85%, was missed."], "members": [{"member": "1,2,4-triazole, as C₂H₃N₃", "note": "[Cd(C₂H₃N₃)(H₂O)₅]²⁺ + C₂H₃N₃ ⇌ [Cd(C₂H₃N₃)₂(H₂O)₄]²⁺ + H₂O.", "ωB97M-V": 2.1, "PBE0-D3(BJ)": 2.5, "r²SCAN-D4": 1.5}, {"member": "ethanolamine, as C₂H₇NO", "note": "[Cd(C₂H₇NO)(H₂O)₄]²⁺ + C₂H₇NO ⇌ [Cd(C₂H₇NO)₂(H₂O)₂]²⁺ + 2 H₂O.", "ωB97M-V": 3.1, "PBE0-D3(BJ)": 3.5, "r²SCAN-D4": 2.4, "CCSD(T)": 3.7}, {"member": "ethylenediamine, as C₂H₈N₂", "note": "[Cd(C₂H₈N₂)(H₂O)₄]²⁺ + C₂H₈N₂ ⇌ [Cd(C₂H₈N₂)₂(H₂O)₂]²⁺ + 2 H₂O. Its record lists a doubt.", "ωB97M-V": 7.3, "PBE0-D3(BJ)": 8.4, "r²SCAN-D4": 6.9, "CCSD(T)": 7.9}, {"member": "hydroxylamine, as NH₂OH", "note": "[Cd(NH₂OH)(H₂O)₅]²⁺ + NH₂OH ⇌ [Cd(NH₂OH)₂(H₂O)₅]²⁺.", "ωB97M-V": 0.8, "PBE0-D3(BJ)": -0.7, "r²SCAN-D4": 0.4, "CCSD(T)": -0.2}, {"member": "imidazole, as C₃H₄N₂", "note": "[Cd(C₃H₄N₂)(H₂O)₅]²⁺ + C₃H₄N₂ ⇌ [Cd(C₃H₄N₂)₂(H₂O)₄]²⁺ + H₂O.", "ωB97M-V": 2.2, "PBE0-D3(BJ)": 1.0, "r²SCAN-D4": 0.2}, {"member": "pyrazole, as C₃H₄N₂", "note": "[Cd(C₃H₄N₂)(H₂O)₅]²⁺ + C₃H₄N₂ ⇌ [Cd(C₃H₄N₂)₂(H₂O)₄]²⁺ + H₂O.", "ωB97M-V": 2.8, "PBE0-D3(BJ)": 2.8, "r²SCAN-D4": 2.4}], "agreement": {"margin": 0.5, "all methods": {"on_each_member's_sign": {"agree": 4, "disagree": 1, "too_close_to_tell": 1}, "on_each_pair's_order": {"agree": 11, "disagree": 0, "too_close_to_tell": 4}}, "PBE0-D3(BJ) against ωB97M-V": {"on_each_member's_sign": {"agree": 5, "disagree": 1}, "on_each_pair's_order": {"agree": 12, "disagree": 0, "too_close_to_tell": 3}, "mean_difference": -0.133, "mean_absolute_difference_as_percent_of_the_mean_size": 25.1, "mean_absolute_difference_in_changes_between_members_as_percent_of_their_mean_size": 50.4}, "r²SCAN-D4 against ωB97M-V": {"on_each_member's_sign": {"agree": 4, "disagree": 0, "too_close_to_tell": 2}, "on_each_pair's_order": {"agree": 12, "disagree": 0, "too_close_to_tell": 3}, "mean_difference": -0.75, "mean_absolute_difference_as_percent_of_the_mean_size": 24.6, "mean_absolute_difference_in_changes_between_members_as_percent_of_their_mean_size": 25.2}, "CCSD(T) against ωB97M-V": {"on_each_member's_sign": {"agree": 2, "disagree": 0, "too_close_to_tell": 1}, "on_each_pair's_order": {"agree": 3, "disagree": 0}, "mean_difference": 0.0667, "mean_absolute_difference_as_percent_of_the_mean_size": 19.6, "mean_absolute_difference_in_changes_between_members_as_percent_of_their_mean_size": 24.6}}}, {"quantity": "log₁₀ K of binding, with no outer waters", "methods_and_checks": ["Single points in def2-TZVPD and SMD water, with any CCSD(T) in a local approximation (DLPNO) and near its basis limit, on B3LYP-D4's structures and vibrations of the lowest forms that a learned potential proposed, at 25 °C. Each species' form was chosen by ωB97M-V, allowing for outer waters, and so needn't be its lowest without them, or in another method. Against 553 binding constants that were measured, or follow from measured constants, ωB97M-V's values with no outer waters were 9.3 powers of ten off on average (185% of their mean size), with a mean error of +9.3. The other methods' average misses were: PBE0-D3(BJ) 10.0, r²SCAN-D4 10.1, LC-ωPBE-D3(BJ) 10.4, CCSD(T) 9.1 (on 188). Between like-charged cases that differ only in the ion or the ligand, the 2741 changes were off by 121% of their measured mean size, and 93% of the 1754 of a power of ten or more had the right sign. Within one oxidation state, the 2708 changes were off by 120% of their measured mean size, and 93% of the 1736 of a power of ten or more had the right sign. The check of ωB97M-V, whose marks were 2 powers of ten, 50% and 85%, was missed."], "members": [{"member": "1,2,4-triazole, as C₂H₃N₃", "note": "[Cd(C₂H₃N₃)(H₂O)₅]²⁺ + C₂H₃N₃ ⇌ [Cd(C₂H₃N₃)₂(H₂O)₄]²⁺ + H₂O.", "ωB97M-V": 0.1, "PBE0-D3(BJ)": 0.6, "r²SCAN-D4": 0.0, "LC-ωPBE-D3(BJ)": 0.9}, {"member": "ethanolamine, as C₂H₇NO", "note": "[Cd(C₂H₇NO)(H₂O)₄]²⁺ + C₂H₇NO ⇌ [Cd(C₂H₇NO)₂(H₂O)₂]²⁺ + 2 H₂O.", "ωB97M-V": 5.6, "PBE0-D3(BJ)": 6.3, "r²SCAN-D4": 5.4, "LC-ωPBE-D3(BJ)": 7.0, "CCSD(T)": 6.3}, {"member": "ethylenediamine, as C₂H₈N₂", "note": "[Cd(C₂H₈N₂)(H₂O)₄]²⁺ + C₂H₈N₂ ⇌ [Cd(C₂H₈N₂)₂(H₂O)₂]²⁺ + 2 H₂O. Its record lists a doubt.", "ωB97M-V": 9.7, "PBE0-D3(BJ)": 10.7, "r²SCAN-D4": 9.5, "LC-ωPBE-D3(BJ)": 11.6, "CCSD(T)": 10.3}, {"member": "hydroxylamine, as NH₂OH", "note": "[Cd(NH₂OH)(H₂O)₅]²⁺ + NH₂OH ⇌ [Cd(NH₂OH)₂(H₂O)₅]²⁺.", "ωB97M-V": -0.8, "PBE0-D3(BJ)": 0.3, "r²SCAN-D4": 1.5, "LC-ωPBE-D3(BJ)": -0.6, "CCSD(T)": -1.8}, {"member": "imidazole, as C₃H₄N₂", "note": "[Cd(C₃H₄N₂)(H₂O)₅]²⁺ + C₃H₄N₂ ⇌ [Cd(C₃H₄N₂)₂(H₂O)₄]²⁺ + H₂O.", "ωB97M-V": 2.8, "PBE0-D3(BJ)": 3.1, "r²SCAN-D4": 2.4, "LC-ωPBE-D3(BJ)": 3.7}, {"member": "pyrazole, as C₃H₄N₂", "note": "[Cd(C₃H₄N₂)(H₂O)₅]²⁺ + C₃H₄N₂ ⇌ [Cd(C₃H₄N₂)₂(H₂O)₄]²⁺ + H₂O.", "ωB97M-V": 1.7, "PBE0-D3(BJ)": 2.1, "r²SCAN-D4": 1.4, "LC-ωPBE-D3(BJ)": 2.5}], "agreement": {"margin": 0.5, "all methods": {"on_each_member's_sign": {"agree": 4, "disagree": 1, "too_close_to_tell": 1}, "on_each_pair's_order": {"agree": 13, "disagree": 1, "too_close_to_tell": 1}}, "PBE0-D3(BJ) against ωB97M-V": {"on_each_member's_sign": {"agree": 4, "disagree": 0, "too_close_to_tell": 2}, "on_each_pair's_order": {"agree": 14, "disagree": 0, "too_close_to_tell": 1}, "mean_difference": 0.667, "mean_absolute_difference_as_percent_of_the_mean_size": 19.3, "mean_absolute_difference_in_changes_between_members_as_percent_of_their_mean_size": 8.6}, "r²SCAN-D4 against ωB97M-V": {"on_each_member's_sign": {"agree": 4, "disagree": 1, "too_close_to_tell": 1}, "on_each_pair's_order": {"agree": 13, "disagree": 1, "too_close_to_tell": 1}, "mean_difference": 0.183, "mean_absolute_difference_as_percent_of_the_mean_size": 16.9, "mean_absolute_difference_in_changes_between_members_as_percent_of_their_mean_size": 20.1}, "LC-ωPBE-D3(BJ) against ωB97M-V": {"on_each_member's_sign": {"agree": 5, "disagree": 0, "too_close_to_tell": 1}, "on_each_pair's_order": {"agree": 15, "disagree": 0}, "mean_difference": 1.0, "mean_absolute_difference_as_percent_of_the_mean_size": 29.0, "mean_absolute_difference_in_changes_between_members_as_percent_of_their_mean_size": 14.8}, "CCSD(T) against ωB97M-V": {"on_each_member's_sign": {"agree": 3, "disagree": 0}, "on_each_pair's_order": {"agree": 3, "disagree": 0}, "mean_difference": 0.1, "mean_absolute_difference_as_percent_of_the_mean_size": 14.3, "mean_absolute_difference_in_changes_between_members_as_percent_of_their_mean_size": 16.2}}}, {"quantity": "the product's shortest bond from the centre to that ligand, in Å", "methods_and_checks": ["B3LYP-D4 in C-PCM water, with no outer waters. Each species' form was chosen by ωB97M-V, allowing for outer waters, and so needn't be its lowest without them, or in another method."], "members": [{"member": "1,2,4-triazole, as C₂H₃N₃", "note": "In [Cd(C₂H₃N₃)₂(H₂O)₄]²⁺.", "B3LYP-D4": 2.281}, {"member": "ethanolamine, as C₂H₇NO", "note": "In [Cd(C₂H₇NO)₂(H₂O)₂]²⁺.", "B3LYP-D4": 2.271}, {"member": "ethylenediamine, as C₂H₈N₂", "note": "In [Cd(C₂H₈N₂)₂(H₂O)₂]²⁺.", "B3LYP-D4": 2.336}, {"member": "hydroxylamine, as NH₂OH", "note": "In [Cd(NH₂OH)₂(H₂O)₅]²⁺.", "B3LYP-D4": 2.326}, {"member": "imidazole, as C₃H₄N₂", "note": "In [Cd(C₃H₄N₂)₂(H₂O)₄]²⁺.", "B3LYP-D4": 2.261}, {"member": "pyrazole, as C₃H₄N₂", "note": "In [Cd(C₃H₄N₂)₂(H₂O)₄]²⁺.", "B3LYP-D4": 2.27}]}]}